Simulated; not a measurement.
{"series": "Responses to fields and strains: AlN with 3 X on cation sites and 1 cation vacancy, in a cell of 48 formula units, as a film at -3% strain", "what_changes": "the element X", "about": "These values are gathered from the members' own records, and the series may have further members that aren't given here. A pair of members is compared in the methods that have both. The methods disagree on it if two put it in opposite orders, each by more than any stated margin, and it's otherwise too close to tell if one is within that margin. Signs are counted likewise. A percentage is null where the mean size is within the margin. Agreement between methods doesn't show that they're right.", "quantities": [{"quantity": "the wurtzite phase's static permittivity along c", "methods_and_checks": ["DFT, for one domain at 0 K, from structures that the learned potential PET-MAD proposed. Each functional has its own relaxations. Against measurements, the static permittivity of stress-free cells in r²SCAN+rVV10 had errors of −35 to +15% (9 values) in AlN and its alloys."], "members": [{"member": "Hf", "r²SCAN+rVV10": 9.49, "r²SCAN": 9.51, "PBEsol": 10.14, "LDA": 9.9}, {"member": "Zr", "r²SCAN+rVV10": 10.92, "r²SCAN": 10.77, "PBEsol": 11.62, "LDA": 11.74}, {"member": "Si", "r²SCAN+rVV10": 8.83, "r²SCAN": 8.85, "PBEsol": 9.44, "LDA": 9.21}], "agreement": {"margin": 0.05, "all methods": {"on_each_member's_sign": {"agree": 3, "disagree": 0}, "on_each_pair's_order": {"agree": 3, "disagree": 0}}, "r²SCAN against r²SCAN+rVV10": {"on_each_member's_sign": {"agree": 3, "disagree": 0}, "on_each_pair's_order": {"agree": 3, "disagree": 0}, "mean_difference": -0.0367, "mean_absolute_difference_as_percent_of_the_mean_size": 0.6, "mean_absolute_difference_in_changes_between_members_as_percent_of_their_mean_size": 8.1}, "PBEsol against r²SCAN+rVV10": {"on_each_member's_sign": {"agree": 3, "disagree": 0}, "on_each_pair's_order": {"agree": 3, "disagree": 0}, "mean_difference": 0.653, "mean_absolute_difference_as_percent_of_the_mean_size": 6.7, "mean_absolute_difference_in_changes_between_members_as_percent_of_their_mean_size": 4.3}, "LDA against r²SCAN+rVV10": {"on_each_member's_sign": {"agree": 3, "disagree": 0}, "on_each_pair's_order": {"agree": 3, "disagree": 0}, "mean_difference": 0.537, "mean_absolute_difference_as_percent_of_the_mean_size": 5.5, "mean_absolute_difference_in_changes_between_members_as_percent_of_their_mean_size": 21.1}}}, {"quantity": "the wurtzite phase's e33, in C/m²", "methods_and_checks": ["DFT, for one domain at 0 K, from structures that the learned potential PET-MAD proposed. Each functional has its own relaxations. Against measurements, the constants e of stress-free cells in r²SCAN+rVV10 had errors of −13 to +24% (14 values) in AlN and its alloys."], "members": [{"member": "Hf", "r²SCAN+rVV10": 1.1, "r²SCAN": 1.05, "PBEsol": 1.16, "LDA": 1.22}, {"member": "Zr", "r²SCAN+rVV10": 1.91, "r²SCAN": 1.8, "PBEsol": 2.01, "LDA": 2.21}, {"member": "Si", "r²SCAN+rVV10": 1.03, "r²SCAN": 0.99, "PBEsol": 1.09, "LDA": 1.15}], "agreement": {"margin": 0.015, "all methods": {"on_each_member's_sign": {"agree": 3, "disagree": 0}, "on_each_pair's_order": {"agree": 3, "disagree": 0}}, "r²SCAN against r²SCAN+rVV10": {"on_each_member's_sign": {"agree": 3, "disagree": 0}, "on_each_pair's_order": {"agree": 3, "disagree": 0}, "mean_difference": -0.0667, "mean_absolute_difference_as_percent_of_the_mean_size": 5.0, "mean_absolute_difference_in_changes_between_members_as_percent_of_their_mean_size": 8.0}, "PBEsol against r²SCAN+rVV10": {"on_each_member's_sign": {"agree": 3, "disagree": 0}, "on_each_pair's_order": {"agree": 3, "disagree": 0}, "mean_difference": 0.0733, "mean_absolute_difference_as_percent_of_the_mean_size": 5.4, "mean_absolute_difference_in_changes_between_members_as_percent_of_their_mean_size": 4.5}, "LDA against r²SCAN+rVV10": {"on_each_member's_sign": {"agree": 3, "disagree": 0}, "on_each_pair's_order": {"agree": 3, "disagree": 0}, "mean_difference": 0.18, "mean_absolute_difference_as_percent_of_the_mean_size": 13.4, "mean_absolute_difference_in_changes_between_members_as_percent_of_their_mean_size": 20.5}}}, {"quantity": "the wurtzite phase's d33 with its plane clamped, in pm/V", "methods_and_checks": ["DFT, for one domain at 0 K, from structures that the learned potential PET-MAD proposed. Each functional has its own relaxations. Against measurements, the constants d of stress-free cells in r²SCAN+rVV10 had errors of −22 to +28% (9 values) in AlN and its alloys."], "members": [{"member": "Hf", "r²SCAN+rVV10": 2.65, "r²SCAN": 2.54, "PBEsol": 3.02, "LDA": 3.04}, {"member": "Zr", "r²SCAN+rVV10": 5.25, "r²SCAN": 4.96, "PBEsol": 6.08, "LDA": 6.43}, {"member": "Si", "r²SCAN+rVV10": 2.24, "r²SCAN": 2.16, "PBEsol": 2.56, "LDA": 2.58}], "agreement": {"margin": 0.05, "all methods": {"on_each_member's_sign": {"agree": 3, "disagree": 0}, "on_each_pair's_order": {"agree": 3, "disagree": 0}}, "r²SCAN against r²SCAN+rVV10": {"on_each_member's_sign": {"agree": 3, "disagree": 0}, "on_each_pair's_order": {"agree": 3, "disagree": 0}, "mean_difference": -0.16, "mean_absolute_difference_as_percent_of_the_mean_size": 4.7, "mean_absolute_difference_in_changes_between_members_as_percent_of_their_mean_size": 7.0}, "PBEsol against r²SCAN+rVV10": {"on_each_member's_sign": {"agree": 3, "disagree": 0}, "on_each_pair's_order": {"agree": 3, "disagree": 0}, "mean_difference": 0.507, "mean_absolute_difference_as_percent_of_the_mean_size": 15.0, "mean_absolute_difference_in_changes_between_members_as_percent_of_their_mean_size": 16.9}, "LDA against r²SCAN+rVV10": {"on_each_member's_sign": {"agree": 3, "disagree": 0}, "on_each_pair's_order": {"agree": 3, "disagree": 0}, "mean_difference": 0.637, "mean_absolute_difference_as_percent_of_the_mean_size": 18.8, "mean_absolute_difference_in_changes_between_members_as_percent_of_their_mean_size": 27.9}}}, {"quantity": "the wurtzite phase's thickness coupling kt², in %", "methods_and_checks": ["DFT, for one domain at 0 K, from structures that the learned potential PET-MAD proposed. Each functional has its own relaxations. Against measurements, the coupling of stress-free cells in r²SCAN+rVV10 had errors of −4 to +94% (7 values) in AlN and its alloys."], "members": [{"member": "Hf", "r²SCAN+rVV10": 3.4, "r²SCAN": 3.1, "PBEsol": 3.7, "LDA": 4.1}, {"member": "Zr", "r²SCAN+rVV10": 9.4, "r²SCAN": 8.6, "PBEsol": 10.6, "LDA": 12.0}, {"member": "Si", "r²SCAN+rVV10": 2.9, "r²SCAN": 2.7, "PBEsol": 3.2, "LDA": 3.5}], "agreement": {"margin": 0.15, "all methods": {"on_each_member's_sign": {"agree": 3, "disagree": 0}, "on_each_pair's_order": {"agree": 3, "disagree": 0}}, "r²SCAN against r²SCAN+rVV10": {"on_each_member's_sign": {"agree": 3, "disagree": 0}, "on_each_pair's_order": {"agree": 3, "disagree": 0}, "mean_difference": -0.433, "mean_absolute_difference_as_percent_of_the_mean_size": 8.3, "mean_absolute_difference_in_changes_between_members_as_percent_of_their_mean_size": 9.2}, "PBEsol against r²SCAN+rVV10": {"on_each_member's_sign": {"agree": 3, "disagree": 0}, "on_each_pair's_order": {"agree": 3, "disagree": 0}, "mean_difference": 0.6, "mean_absolute_difference_as_percent_of_the_mean_size": 11.5, "mean_absolute_difference_in_changes_between_members_as_percent_of_their_mean_size": 13.8}, "LDA against r²SCAN+rVV10": {"on_each_member's_sign": {"agree": 3, "disagree": 0}, "on_each_pair's_order": {"agree": 3, "disagree": 0}, "mean_difference": 1.3, "mean_absolute_difference_as_percent_of_the_mean_size": 24.8, "mean_absolute_difference_in_changes_between_members_as_percent_of_their_mean_size": 30.8}}}, {"quantity": "the wurtzite phase's C33, in GPa", "methods_and_checks": ["DFT, for one domain at 0 K, from structures that the learned potential PET-MAD proposed. Each functional has its own relaxations. Against measurements, the stiffness of stress-free cells in r²SCAN+rVV10 had errors of −16 to +14% (19 values) in AlN and its alloys."], "members": [{"member": "Hf", "r²SCAN+rVV10": 414.0, "r²SCAN": 413.0, "PBEsol": 383.0, "LDA": 401.0}, {"member": "Zr", "r²SCAN+rVV10": 364.0, "r²SCAN": 363.0, "PBEsol": 330.0, "LDA": 343.0}, {"member": "Si", "r²SCAN+rVV10": 460.0, "r²SCAN": 458.0, "PBEsol": 427.0, "LDA": 447.0}], "agreement": {"margin": 1.5, "all methods": {"on_each_member's_sign": {"agree": 3, "disagree": 0}, "on_each_pair's_order": {"agree": 3, "disagree": 0}}, "r²SCAN against r²SCAN+rVV10": {"on_each_member's_sign": {"agree": 3, "disagree": 0}, "on_each_pair's_order": {"agree": 3, "disagree": 0}, "mean_difference": -1.33, "mean_absolute_difference_as_percent_of_the_mean_size": 0.3, "mean_absolute_difference_in_changes_between_members_as_percent_of_their_mean_size": 1.0}, "PBEsol against r²SCAN+rVV10": {"on_each_member's_sign": {"agree": 3, "disagree": 0}, "on_each_pair's_order": {"agree": 3, "disagree": 0}, "mean_difference": -32.7, "mean_absolute_difference_as_percent_of_the_mean_size": 7.9, "mean_absolute_difference_in_changes_between_members_as_percent_of_their_mean_size": 3.1}, "LDA against r²SCAN+rVV10": {"on_each_member's_sign": {"agree": 3, "disagree": 0}, "on_each_pair's_order": {"agree": 3, "disagree": 0}, "mean_difference": -15.7, "mean_absolute_difference_as_percent_of_the_mean_size": 3.8, "mean_absolute_difference_in_changes_between_members_as_percent_of_their_mean_size": 8.3}}}]}